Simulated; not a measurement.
{"formula": "KNaSmTaO5", "space_group": "P4/nmm", "property": "point defect", "of": {"defect": "F on O's site", "site": ["O", "8j", 0.0187, 0.0187, 0.6693]}, "method": {"name": "HSE06 supercell at one k-point, with the atoms held where r²SCAN left them after a search in PBEsol, and corrected for its size", "program": "VASP 6.6.1, with our DFT code for the band gap and the permittivities, and pydefect 0.10.1 for the correction"}, "notes": ["Only the nearest neighbours are listed, so longer bonds may be left out.", "In such a compound of Ta, HSE06's gap may be too wide as well as too narrow, and the levels' depths err with it.", "The remaining notes are on the crystal's structure and ground state.", "Sm is calculated as trivalent, with its 4f electrons held in the core, so their moment and levels are left out. Its PAW file is pslibrary's, regenerated with an added f projector that was set by agreement with VASP.", "Sm's empty 4f level may really lie below the conduction band, and narrow the gap.", "The gap in r²SCAN is usually too narrow, unless a real 4f level lies inside it.", "The ground state's values with spin–orbit coupling are our DFT code's without it, plus the changes that VASP finds in r²SCAN, since our DFT code can't add it with our PAW files that hold 4f electrons in the core."], "caution": "Some of these results are doubtful; see the notes after them.", "values": {"host_band_gap_eV": 5.08, "stable_charges": [1, 0], "further_charges_may_be_stable": true, "transition_levels": [{"charges": "+1/0", "above_valence_band_eV": null, "below_conduction_band_eV": null}]}, "structure": {"origin_choice": 2, "cell": {"a": 5.691, "c": 8.226}, "sites": [["K", "2a", 0.75, 0.25, 0], ["Na", "2c", 0.25, 0.25, 0.2411], ["Sm", "2b", 0.75, 0.25, 0.5], ["Ta", "2c", 0.25, 0.25, 0.7407], ["O", "2c", 0.25, 0.25, 0.9649], ["O", "8j", 0.0187, 0.0187, 0.6693]], "relaxed_in": "r²SCAN", "starting_structure": "a calculated one from the Materials Project"}, "ground_state": {"method": "r²SCAN", "program": "our DFT code", "energy_above_hull_meV_per_atom": 0, "magnetic_order_without_4f_moments": "none"}, "notes_on_the_results": {"notes": ["Charges from +1 to −1 were calculated, in a supercell of 72 atoms whose images lie 11.4 Å apart. There, at one mean-value k-point, away from Γ, VASP relaxed 13 defect structures with PBEsol, and then, with r²SCAN, the best at each charge that the defect held. A relaxation stops, often at its first step in the second functional, once it is predicted to gain under 4 meV more in the first or 8 meV in the second, and that gain is counted. One that runs out of steps may have up to 50 meV left. The size correction (after Kumagai and Oba) uses a static permittivity of 12.2 to 12.8 by axis. Of two sites it is on the one that is lowest at a charge of +1, by 1.18 eV in PBEsol. Its other charges were started only there, and on another site its levels may differ.", "VASP then ran HSE06 on four of the defect's structures and on the perfect cell, with the atoms held. Those are the states that were stable in r²SCAN or might become so, and the hybrid hasn't tested any other charge. The valence-band top is the perfect cell's highest level, moved by r²SCAN's step from its k-point to the true top, and the gap of 5.1 eV is HSE06's by our DFT code. These values leave out spin–orbit coupling, which hardly changes the ground state's gap. The 4f electrons of Sm are held in the core, so any band edge, level or trapping that they would bring is left out.", "As the Fermi level rises through the gap, the defect's charge goes from +1 to 0. (+1/0) isn't settled: at a charge of 0, the study in r²SCAN, with self-interaction taken out, traps its electron, and the hybrid binds it less than that study does, and by under 0.6 eV if at all, on a structure from that study. Whatever that state's energy, the charges +1 and −1 cross 4.94 eV above the valence-band top and 0.14 eV below the conduction-band bottom, so the donor level is at least that deep. It isn't known whether the defect can turn negative.", "Counting from the valence-band top, the study from r²SCAN's energies, in the same gap, has (+1/0) at 4.38 eV. That study's energy at a charge of 0 isn't plain r²SCAN's, whose self-interaction tends to spread a carrier. The trapped electron's energy is taken from its orbital, as calculated in the same structure without that carrier.", "At a charge of +1, it has 1 Ta at 2.13 Å, 1 Na at 2.16 Å and 2 Sm at 2.87 Å, where O had 1 Ta at 1.95 Å, 1 Na at 2.29 Å and 2 Sm at 2.45 Å, and lies 0.4 Å off the site.", "With self-interaction taken out, the study in r²SCAN traps an electron 0.70 eV from the conduction-band bottom, at a charge of 0. Methods can differ by half an eV or more on such a carrier, even on one structure.", "These further numbers aren't settled. A state at a charge of 0 isn't counted, since a carrier is bound less than in r²SCAN with its self-interaction taken out. If it is counted, then by HSE06's own states, at +1, 0 and −1, (+1/0) lies 0.30 eV below the conduction-band bottom.", "No starting structure put a second electron into the first one's distortion, so a state with two may lie lower than any here, which would deepen its level or add one."], "on_the_method": {"known_error": "Twenty donors' levels were 0.13 eV from measured ones on average, but the eight deeper than 0.1 eV were 0.3 off and the worst 1.2."}}, "run_times": {"this_property": ["Our DFT code, r²SCAN single point (18 atoms, 36 k-points): 11 s on 4 vCPUs (Intel Xeon).", "Our DFT code, HSE06 single point (18 atoms, 32 k-points): 41 s on 16 vCPUs (Intel Xeon).", "Our DFT code, r²SCAN single point with band energies (18 atoms, 64 k-points, bands at 4 k-points): 17 s on 4 vCPUs (Intel Xeon).", "Our DFT code, r²SCAN DFPT Γ-point phonons, permittivity and Born charges with their ground state (18 atoms, 36 k-points): 3.5 min on 16 vCPUs (AMD EPYC).", "pydefect, finite-size charge corrections, 17 runs: 2 to 4 s each on 4 vCPUs, summing to 41 s.", "Its runs, timed or not, include those on the perfect crystal, and the semilocal search for the defect's structures."]}}